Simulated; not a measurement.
{"formula": "Na3Li(SO4)2·6H2O", "space_group": "R3c", "property": "relaxed structure and ground state", "method": {"name": "PBEsol", "program": "dft", "in_general": "The crystal is relaxed with density functional theory in a plane-wave PAW code, using PBEsol, a GGA functional, with spin. DFT starts from a learned potential's guess (PET-MAD or PET-OMat) where that lies near the starting structure, and from the starting structure too where the guess goes far. A few collinear magnetic orders are tried wherever a moment survives, and the relaxation keeps the starting symmetry unless such an order lowers it. All this is at 0 K, for perfectly ordered crystals, without zero-point energy, spin–orbit coupling, a Hubbard U or long-range dispersion forces."}, "values": {"volume_Å3_per_atom": 9.58, "density_g_per_cm3": 2.04, "formation_energy_eV_per_atom": -1.461, "band_gap_eV": 5.32, "least_direct_gap_eV": 5.32, "magnetic_order": "none"}, "structure": {"cell": {"a": 8.393, "c": 30.145}, "sites": [["Na", "18b", 0.0262, 0.2626, 0], ["Li", "6a", 0, 0, 0.2598], ["H", "18b", -0.0019, 0.3171, 0.8749], ["H", "18b", 0.0359, 0.4347, 0.4576], ["H", "18b", 0.1046, 0.3371, 0.424], ["H", "18b", 0.1497, 0.4572, 0.2397], ["S", "6a", 0, 0, 0.1475], ["S", "6a", 0, 0, 0.3993], ["O", "6a", 0, 0, 0.1959], ["O", "6a", 0, 0, 0.4485], ["O", "18b", 0.0687, 0.1912, 0.3822], ["O", "18b", 0.118, 0.429, 0.2078], ["O", "18b", 0.1462, 0.4275, 0.4489], ["O", "18b", 0.1902, 0.4827, 0.2965]], "relaxed_in": "PBEsol", "starting_structure": "a calculated one from the Open Quantum Materials Database", "before_relaxation": {"space_group": "R3c", "cell": {"a": 8.251, "c": 29.656}, "sites": [["Na", "18b", 0.03, 0.2608, 0], ["Li", "6a", 0, 0, 0.2619], ["H", "18b", 0.0055, 0.3261, 0.8746], ["H", "18b", 0.0327, 0.4371, 0.4593], ["H", "18b", 0.0995, 0.3383, 0.4242], ["H", "18b", 0.1503, 0.4543, 0.2407], ["S", "6a", 0, 0, 0.1489], ["S", "6a", 0, 0, 0.3978], ["O", "6a", 0, 0, 0.198], ["O", "6a", 0, 0, 0.4479], ["O", "18b", 0.0655, 0.1936, 0.3806], ["O", "18b", 0.121, 0.4247, 0.2082], ["O", "18b", 0.1422, 0.4257, 0.4503], ["O", "18b", 0.1828, 0.4827, 0.2978]]}}, "notes_on_the_results": {"notes": ["Relaxed Na₃Li(SO₄)₂·6H₂O: space group R3c, 64 atoms in the primitive cell, 9.58 Å³ per atom, 2.04 g/cm³", "Neighbours: Na has 6 O at 2.36 to 2.61 Å [NaO₆ octahedron, uneven bonds, angles 77 to 105°]. Li has 4 O (1 at 1.93 and 3 at 1.95 Å) [LiO₄ tetrahedron]. H1 and H2 have 1 O at 0.99 Å, and face 1 O at 1.76 to 1.83 Å (O–H···O 165 to 168°). H3 and H4 have 1 O at 0.99 to 1.00 Å, and face 1 O at 1.68 to 1.74 Å (O–H···O 171 to 174°). S1 and S2 have 4 O at 1.46 to 1.50 Å. O1 has 1 S at 1.46 Å and 1 Li at 1.93 Å. O2 has 1 S at 1.48 Å and 3 Na at 2.61 Å. O3 and O6 have 1 S at 1.50 Å and 1 Na at 2.38 to 2.53 Å. O4 has 2 H at 0.99 Å (104° apart) and 2 Na at 2.36 and 2.37 Å (Na–O–Na 101°). O5 has 2 H at 0.99 and 1.00 Å (105° apart), 1 Li at 1.95 Å and 1 Na at 2.43 Å. The shortest Na–Na distance is 3.64 Å and Na–Li 3.78 Å.", "Formation energy: −1.461 eV per atom, from bcc Na (space group Im-3m), bcc Li (space group Im-3m), H₂ molecules, orthorhombic S₈ (space group Fddd) and O₂ molecules.", "Magnetism: no moments survive from a start with parallel spins.", "Band gap (PBEsol): 5.32 eV, direct, at Γ."]}, "run_times": {"this_calculation": ["The learned potential PET-MAD, first guess at the structure, which DFT may not use (64 atoms): 16 s on 4 vCPUs (Intel Xeon).", "PBEsol single point, 2 runs (64 atoms): 21 s (25 k-points, spin-polarised) and 27 s (108 k-points) on 16 vCPUs (Intel Xeon).", "PBEsol relaxation (64 atoms, 25 k-points, 7 steps): 36 s on 16 vCPUs (Intel Xeon).", "PBEsol single point with band energies, 2 runs (64 atoms, 25 k-points): 10 s (bands at 10 k-points) and 50 s (bands at 26 k-points) on 16 vCPUs.", "Together these used 39 vCPU-minutes."]}}